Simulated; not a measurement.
{"formula": "CsUCl5", "space_group": "C2/c", "property": "altermagnetism and spin splitting", "method": {"name": "r²SCAN+U (U = 1 eV on uranium)", "program": "dft", "known_error": "Its classing of a given order agreed with a second analysis for all 137 antiferromagnets in our tests, and r²SCAN overstated the largest splitting by 40% in the one metal that we set against photoemission (Yang et al., arXiv:2405.12575)."}, "notes": ["These values belong to the calculated collinear order, which may well not be the real one, and another order would have others.", "In the calculated order, spins are opposed in all of the U–U pairs at 5.56 Å and in none at 7.32 Å. The real crystal's pattern can be another.", "The remaining notes are on the crystal's structure and ground state.", "The moments on uranium are the spins alone, without the orbital moment, which opposes the spin and is usually as large or larger. The real moments on uranium, and their order, may be quite different, or they may vanish.", "In our tests on UO₂, CeO₂ and CeF₃, the gap in r²SCAN+U was about 1 to 3 eV too narrow (against the measured gaps in Chen and Kaltsoyannis, J. Phys. Chem. C 126, 11426, 2022; Lukens et al., Chemical Science, 2023; and Itoh et al., Journal of Luminescence, 2009).", "With spin–orbit coupling a gap in r²SCAN+U is usually too narrow, so it needn't be nearer the real one than the gap without.", "r²SCAN+U can choose the wrong magnetic order, or give one to a crystal that really has none."], "caution": "Some of these results are doubtful; see the notes after them.", "structure": {"cell": {"a": 12.36, "b": 7.837, "c": 11.125, "beta": 114.55}, "sites": [["Cs", "4e", 0, 0.4974, 0.25], ["U", "4a", 0, 0, 0], ["Cl", "4e", 0, 0.0286, 0.25], ["Cl", "8f", 0.1256, 0.2774, 0.0487], ["Cl", "8f", 0.1851, 0.1892, 0.6069]], "relaxed_in": "r²SCAN+U (U = 1 eV on uranium)", "starting_structure": "a calculated one from the Alexandria database"}, "values": {"is_altermagnet": true, "largest_spin_moment_within_a_sphere_μB": 1.87, "wave_type": "d", "mean_splitting_in_the_top_1_eV_of_filled_states_eV": 0.007, "mean_splitting_in_the_bottom_1_eV_of_empty_states_eV": 0.008, "largest_splitting_in_those_filled_states_eV": 0.029, "is_clearly_below_other_sorts_of_order": false, "best_other_order_less_best_altermagnet_meV_per_magnetic_atom": 0.0}, "ground_state": {"method": "r²SCAN+U", "program": "dft", "energy_above_hull_meV_per_atom": 37, "magnetic_order": "antiferromagnetic"}, "notes_on_the_results": {"notes": ["It is an altermagnet, of d-wave type. No translation or inversion takes one spin's atoms to the other's, but a twofold rotation does. So the two spins' bands are split, with a sign that changes across two surfaces through Γ. Of the orders that were searched, the best that isn't an altermagnet lies within 0.5 meV per U of it, which is too close to rank. That compares the best order of each sort on the structure and k-points of the search's rougher runs, and so leaves out what each gains by relaxing. An order that alternates from cell to cell is no altermagnet. For each of the 5 distinct ways to double the cell, the one that is most like this order was also run, with no atom moved from this order's own relaxed structure. The lowest of those, which alternates across the (110) planes, lies within 0.5 meV per U of it, which is too close to rank. The energy that is given for the best other order counts the lowest of the doubled cells too.", "The splittings leave out spin–orbit coupling, and are between each band and the same band of the other spin at its k-point. A mean splitting is over a mesh of 251 k-points that is skewed to keep off the planes where symmetry allows no splitting. The largest splitting found in the top 1 eV of the filled states is 0.029 eV, between −0.05 and −0.02 eV from the valence top, at the zone-boundary point k = (0.5, 0.5, −0.5). Bands are paired in order of energy, which understates a splitting where they cross. Here k is in the reciprocal axes of the conventional cell.", "The remaining notes are on the crystal's structure and ground state.", "The crystal's relaxation moved far from the starting structure."]}, "run_times": {"this_property": ["r²SCAN+U single point with band energies (14 atoms, 75 k-points, bands at 125 k-points, spin-polarised): 2.4 min on 16 vCPUs (Intel Xeon).", "r²SCAN+U single point, 6 runs (spin-polarised): from 2.2 min (14 atoms, 4×4×4 k-mesh) to 5.5 min (28 atoms, 32 k-points) on 16 vCPUs (Intel Xeon), summing to 22 min.", "Together these used 6.6 vCPU-hours."]}}